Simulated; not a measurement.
{"formula": "Sr2AgAu4Sb3", "space_group": "P-4m2", "property": "optical response and colour of a metal", "method": {"name": "r²SCAN+rVV10", "program": "dft", "known_error": "In our tests on 21 metals, its reflectance near 633 nm missed the measured one by 4 percentage points in the median, but by 19 to 28 in copper, TiN and AuAl₂, and in an earlier test by 38 in VN."}, "notes": ["The spectrum is that of independent particles, without local fields or spin–orbit coupling. The free electrons' damping isn't calculated, but taken as 0.1 eV. The transitions between bands are smeared by 0.1 eV, and their lifetimes, which would smooth peaks and dips, are left out.", "A reflectance is a flat surface's at normal incidence, and the colour is that of its mirror reflection in daylight. They and ε are means over polarisations. The film is free-standing and has that mean ε, and the sunlight is AM1.5G. The sphere is far smaller than the wavelength, and a value for a range is a mean over photon energy.", "r²SCAN+rVV10 puts the filled d bands of Au too high, so any transitions from them begin too low, in a true metal by some tenths of an eV.", "The lowest plasmon is taken as the first energy at which ε₁ rises through zero with an ε₂ under 2, or under 5 if that zero is sharp. The strongest peak of energy loss can lie far higher. Over 8 eV ε₁ often grazes zero, so the plasmon can be many eV wide, and another zero could have counted. Its energy hasn't been tested against measurement."], "values": {"unscreened_plasma_energy_of_free_electrons_eV": 3.74, "least_unscreened_plasma_energy_over_polarisations_eV": 3.18, "polarisation_of_plasmon_and_onset": "across c", "lowest_plasmon_eV": 11.98, "interband_onset_eV": null, "reflectance_percent": {"450 nm": 49, "550 nm": 49, "633 nm": 47, "650 nm": 46}, "permittivity_at_633_nm": {"ε1": 6.1, "ε2": 17}, "interband_ε2": {"0.5 eV": 28, "0.75 eV": 32, "1 eV": 23, "1.25 eV": 16, "1.5 eV": 15, "2 eV": 17, "3 eV": 15, "5 eV": 6.0}, "colour_CIELAB": {"L*": 76, "a*": -1, "b*": -1, "C*": 1}, "sunlight_absorbed_by_an_opaque_piece_percent": 48, "daylight_through_a_10_nm_film_percent": 26, "width_of_hyperbolic_range_eV": 0.0, "absorption_of_a_small_sphere_in_water_um2_per_um3": {"400 to 700 nm": 14, "700 to 1350 nm": 7.4}, "mean_interband_ε2_from_800_to_2500_nm": 23}, "structure": {"cell": {"a": 4.596, "c": 11.529}, "sites": [["Sr", "2g", 0, 0.5, 0.2535], ["Ag", "1a", 0, 0, 0], ["Au", "1c", 0.5, 0.5, 0.5], ["Au", "1d", 0, 0, 0.5], ["Au", "2g", 0, 0.5, 0.8651], ["Sb", "1b", 0.5, 0.5, 0], ["Sb", "2g", 0, 0.5, 0.6361]], "relaxed_in": "r²SCAN+rVV10", "starting_structure": "a calculated one from the Alexandria database"}, "ground_state": {"method": "r²SCAN+rVV10", "program": "dft", "energy_above_hull_meV_per_atom": 74, "magnetic_order": "none"}, "notes_on_the_results": {"notes": ["The free electrons' plasma energy is 3.74 eV (4.0 across c and 3.2 along c). The plasmon is given for light polarised across c, where the crystal conducts best. That polarisation's ε₁ first rises through zero at 1.30 eV, but with an ε₂ of 10 that is too damped to count as a plasmon. The lowest zero that is sharp, or has little loss, is the plasmon at 11.98 eV.", "Up to 8 eV, the mean ε₂ of the transitions between bands has a local peak of 37 at 0.6 eV. For light polarised across c, the ε₂ of the transitions between bands is already over 1 at 0.3 eV, the lowest energy that is looked at, so no onset is given. A clear window, in which it stays under 1 just above the plasmon, is looked for only where the plasmon lies under 5 eV.", "At 633 nm, by axis, ε is 10 + 14i across c and −1.8 + 22i along c. Depending on the polarisation, it reflects 43% across c and 57% along c, a contrast of 14 points.", "Between 0.5 and 5 eV, a small sphere of it in water absorbs with its most prominent peak at 1.32 eV, where its cross-section for each volume is 9.9 μm² per μm³ and ε is 0.59 + 10i. By 5 eV that cross-section has risen further, to 80. The sphere's plasmon needs ε₁ near −3.5 and a small ε₂.", "From 1.61 eV to 2.87 eV, ε₁ is negative for one polarisation and positive for another, and that is the widest of several such stretches. But to count as hyperbolic it has to be larger in size than ε₂ in both, and no such range is 0.05 eV wide. Within that stretch it comes nearest at 2.40 eV, where ε is 7.3 + 18i across c and −4.9 + 15i along c."]}, "run_times": {"this_property": ["r²SCAN+rVV10 single point with independent-particle optics (10 atoms, 256 k-points, 128-point k-mesh for the optics, 160 bands, k·p interpolation between the k-points): 3.2 min on 4 vCPUs (Intel Xeon)."]}}